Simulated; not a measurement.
{"formula": "Ba2SrAl2As4", "space_group": "C2/m", "property": "electronic permittivity and Born charges", "method": {"name": "HSE06 perturbation theory, with the ions held, on the structure from r²SCAN+rVV10", "program": "dft", "known_error": "In our tests of HSE06 on 19 crystals without moments, the electronic permittivity was typically 2% from the measured one, and at worst 35% too low."}, "notes": ["The indices and the reflectance, at normal incidence, hold well below the gap and above the vibrations, and the polarisability is by Clausius and Mossotti's relation. A single permittivity is a mean over directions, and the single index and the reflectance follow from the mean electronic permittivity. The principal indices are listed lowest first, and the birefringence is their spread.", "Tensors have x along a and y in the plane of a and b, and a Born tensor is that of the atom at its site's listed position, with a row for each direction of the field. An element's sites are numbered in the structure's order.", "The structure's stability wasn't tested in HSE06."], "caution": "Some of these results are doubtful; see the notes after them.", "values": {"electronic_permittivity": 8.54, "refractive_index": 2.92, "principal_refractive_indices": [2.768, 2.983, 3.009], "birefringence": 0.241, "reflectance_below_the_gap": 0.24, "electronic_polarisability_Å3_per_formula_unit": 42.9, "electronic_permittivity_tensor": [[8.09, 0, 0.64], [0, 8.9, 0], [0.64, 0, 8.62]], "born_charges_e": [{"site": "Ba", "mean": 2.76, "tensor": [[2.33, 0, 0.3], [0, 2.7, 0], [0.36, 0, 3.25]]}, {"site": "Sr", "mean": 2.24, "tensor": [[2.97, 0, -0.62], [0, 2.15, 0], [-1.01, 0, 1.59]]}, {"site": "Al", "mean": 2.01, "tensor": [[2.2, 0, 0.65], [0, 2.55, 0], [1.0, 0, 1.29]]}, {"site": "As1", "mean": -2.9, "tensor": [[-2.94, 0, -0.03], [0, -3.38, 0], [-0.22, 0, -2.37]]}, {"site": "As2", "mean": -2.99, "tensor": [[-3.08, 0, -0.61], [0, -2.94, 0], [-0.63, 0, -2.96]]}]}, "structure": {"cell": {"a": 16.29, "b": 4.175, "c": 7.9, "beta": 110.69}, "sites": [["Ba", "4i", 0.124, 0, 0.5448], ["Sr", "2a", 0, 0, 0], ["Al", "4i", 0.3281, 0, 0.0263], ["As", "4i", 0.2123, 0, 0.1781], ["As", "4i", 0.4707, 0, 0.2592]], "relaxed_in": "r²SCAN+rVV10", "starting_structure": "a calculated one from the Alexandria database"}, "ground_state": {"method": "r²SCAN+rVV10", "program": "dft", "energy_above_hull_meV_per_atom": 25, "magnetic_order": "none"}, "notes_on_the_results": {"notes": ["Where the gap without exact exchange is narrow or closed, as it is here, HSE06's electronic permittivity can be far off.", "The remaining notes are on the crystal's structure and ground state.", "At its size, the gap in r²SCAN+rVV10 is typically 20 to 40% too narrow, by our tests, and can be under half the real one."]}, "run_times": {"this_property": ["HSE06 single point (9 atoms, 36 k-points): 25 s on 16 vCPUs (Intel Xeon).", "HSE06 DFPT permittivity and Born charges with their ground state (9 atoms, 36 k-points, 672-point k-mesh for the field's response in a reduced basis, 1,024-point k-mesh for the sum of the electric susceptibility, 12-point k-mesh for the exact exchange in that response): 52 min on 32 vCPUs (Intel Xeon).", "Together these used 28 vCPU-hours."]}}